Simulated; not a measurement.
{"formula": "Sr2Ni(PO4)2", "space_group": "P2_1/c", "property": "dielectric response", "method": {"name": "r²SCAN+U (U = 2.4 eV on Ni) finite displacements for the vibrations and the Born charges, by forces and Berry phases, and HSE06 perturbation theory for the electronic permittivity, at 0 K, in its magnetic order", "program": "dft", "known_error": "In our tests of this method on magnetic insulators in which HSE06 gave a value, most of them with a U, the electronic permittivity was typically 5% from the measured one (12 crystals, whose mean errors reached 10%), and the static one typically 7% (15, many measured at room temperature, whose mean errors reached 21%)."}, "notes": ["Perturbation theory here doesn't take r²SCAN with spin, so the electronic permittivity is HSE06's, on the same structure.", "The indices and the reflectance, at normal incidence, hold well below the gap and above the vibrations, and the polarisability is by Clausius and Mossotti's relation. A single permittivity is a mean over directions, and the single index and the reflectance follow from the mean electronic permittivity. The principal indices are listed lowest first, and the birefringence is their spread.", "Tensors have x along a and y in the plane of a and b, and a Born tensor is that of the atom at its site's listed position, with a row for each direction of the field. An element's sites are numbered in the structure's order.", "The listed frequencies are harmonic, at Γ and transverse, with each degenerate set given once. Stability away from Γ wasn't calculated.", "The remaining notes are on the crystal's structure and ground state.", "In our tests on oxides of divalent Mn or Ni, the gap in r²SCAN with a U was mostly too narrow, by up to 1.8 eV.", "r²SCAN+U can choose the wrong magnetic order, or give one to a crystal that really has none."], "caution": "The crystal's structure or ground state is in some doubt; see the notes after the results.", "values": {"static_permittivity": 8.34, "electronic_permittivity": 2.72, "ionic_permittivity": 5.62, "refractive_index": 1.65, "principal_refractive_indices": [1.638, 1.645, 1.668], "birefringence": 0.03, "reflectance_below_the_gap": 0.06, "electronic_polarisability_Å3_per_formula_unit": 15.2, "static_permittivity_tensor": [[8.2, 0, 0.37], [0, 9.58, 0], [0.37, 0, 7.25]], "electronic_permittivity_tensor": [[2.75, 0, 0.04], [0, 2.68, 0], [0.04, 0, 2.74]], "born_charges_e": [{"site": "Sr1", "mean": 2.5, "tensor": [[2.39, 0.08, 0.03], [-0.02, 2.57, 0.11], [-0.07, -0.01, 2.53]]}, {"site": "Sr2", "mean": 2.51, "tensor": [[2.58, 0.17, 0.13], [0.16, 2.67, 0.12], [0.12, 0.02, 2.28]]}, {"site": "Sr3", "mean": 2.5, "tensor": [[2.65, -0.01, 0.03], [0.04, 2.33, -0.16], [-0.02, -0.2, 2.5]]}, {"site": "Ni1", "mean": 2.03, "tensor": [[2.17, 0.24, -0.14], [0.3, 1.3, 0.3], [-0.02, 0.37, 2.61]]}, {"site": "Ni2", "mean": 2.15, "tensor": [[2.27, -0.18, 0.11], [-0.13, 2.13, -0.28], [0.21, -0.26, 2.05]]}, {"site": "P1", "mean": 3.22, "tensor": [[3.4, 0.29, 0.29], [0.21, 2.85, 0.21], [0.18, 0.25, 3.41]]}, {"site": "P2", "mean": 3.43, "tensor": [[3.41, 0.05, 0.02], [0.15, 3.29, -0.09], [-0.06, 0.15, 3.58]]}, {"site": "P3", "mean": 3.26, "tensor": [[3.32, 0.03, 0.29], [-0.09, 3.33, 0.31], [0.18, 0.37, 3.14]]}, {"site": "O1", "mean": -1.71, "tensor": [[-1.41, -0.12, -0.08], [-0.11, -1.79, 0.17], [-0.07, 0.12, -1.94]]}, {"site": "O2", "mean": -1.67, "tensor": [[-1.31, -0.14, -0.06], [-0.19, -2.06, 0.11], [-0.05, 0.09, -1.64]]}, {"site": "O3", "mean": -1.63, "tensor": [[-2.06, 0.02, 0.21], [0.05, -1.34, -0.02], [0.3, -0.01, -1.51]]}, {"site": "O4", "mean": -1.72, "tensor": [[-2.22, -0.36, -0.58], [-0.32, -1.14, -0.23], [-0.57, -0.24, -1.79]]}, {"site": "O5", "mean": -1.75, "tensor": [[-2.44, -0.47, -0.3], [-0.48, -1.39, -0.16], [-0.23, -0.16, -1.42]]}, {"site": "O6", "mean": -1.69, "tensor": [[-1.8, 0.46, 0.28], [0.47, -1.71, -0.25], [0.3, -0.3, -1.56]]}, {"site": "O7", "mean": -1.71, "tensor": [[-1.17, 0.15, 0.02], [0.13, -1.29, -0.27], [0.06, -0.48, -2.66]]}, {"site": "O8", "mean": -1.82, "tensor": [[-1.53, -0.26, 0.19], [-0.28, -2.22, 0.57], [0.19, 0.53, -1.7]]}, {"site": "O9", "mean": -1.7, "tensor": [[-1.44, 0.38, -0.04], [0.33, -2.0, -0.1], [-0.05, -0.11, -1.68]]}, {"site": "O10", "mean": -1.73, "tensor": [[-1.34, 0.07, 0.09], [0.09, -1.61, -0.03], [0.1, -0.07, -2.23]]}, {"site": "O11", "mean": -1.73, "tensor": [[-1.91, -0.48, -0.07], [-0.46, -1.82, -0.11], [-0.06, -0.09, -1.47]]}, {"site": "O12", "mean": -1.72, "tensor": [[-2.48, -0.21, -0.5], [-0.16, -1.47, -0.15], [-0.44, -0.19, -1.2]]}], "infrared_active_frequencies_cm-1": [53, 64, 66, 76, 81, 84, 90, 93, 98, 102, 108, 109, 111, 116, 121, 121, 126, 127, 128, 138, 142, 144, 152, 155, 157, 163, 165, 165, 171, 172, 173, 181, 187, 190, 191, 199, 202, 208, 211, 215, 215, 221, 226, 226, 236, 237, 238, 239, 240, 255, 258, 261, 263, 268, 273, 275, 282, 286, 293, 294, 313, 351, 355, 402, 405, 416, 418, 423, 437, 442, 449, 482, 484, 487, 497, 522, 524, 546, 547, 555, 556, 561, 563, 568, 571, 584, 588, 597, 598, 610, 613, 619, 623, 900, 903, 937, 938, 956, 963, 966, 975, 980, 988, 1000, 1003, 1023, 1025, 1047, 1048, 1057, 1060, 1084, 1087, 1096, 1116, 1138, 1145], "permittivity_that_each_adds": [0.56, 0.04, 0.05, 0.16, 0.2, 0.09, 0.13, 0.12, 0.0, 0.01, 0.01, 0.2, 0.01, 0.08, 0.15, 0.18, 0.16, 0.0, 0.06, 0.0, 0.03, 0.01, 0.21, 0.22, 0.01, 0.02, 0.01, 0.13, 0.09, 0.11, 0.09, 0.11, 0.0, 0.04, 0.03, 0.04, 0.01, 0.01, 0.04, 0.01, 0.01, 0.0, 0.03, 0.08, 0.14, 0.01, 0.22, 0.16, 0.04, 0.05, 0.01, 0.0, 0.1, 0.21, 0.1, 0.0, 0.01, 0.01, 0.08, 0.07, 0.05, 0.01, 0.03, 0.0, 0.0, 0.0, 0.0, 0.0, 0.0, 0.0, 0.0, 0.0, 0.01, 0.0, 0.0, 0.03, 0.0, 0.02, 0.02, 0.03, 0.0, 0.01, 0.03, 0.02, 0.01, 0.02, 0.01, 0.03, 0.0, 0.02, 0.02, 0.01, 0.01, 0.01, 0.01, 0.0, 0.0, 0.02, 0.0, 0.01, 0.06, 0.01, 0.0, 0.06, 0.01, 0.07, 0.02, 0.06, 0.01, 0.0, 0.03, 0.04, 0.02, 0.0, 0.01, 0.0, 0.01], "other_optical_frequencies_cm-1": [61, 67, 75, 78, 82, 87, 94, 96, 100, 102, 104, 111, 113, 116, 119, 121, 128, 135, 139, 139, 140, 146, 151, 156, 157, 164, 169, 173, 174, 176, 183, 188, 192, 193, 202, 204, 208, 214, 215, 218, 223, 226, 231, 234, 241, 244, 247, 250, 252, 262, 265, 271, 275, 276, 279, 288, 291, 303, 304, 313, 387, 391, 411, 415, 421, 428, 440, 447, 460, 470, 489, 493, 532, 536, 549, 554, 554, 562, 562, 564, 568, 569, 595, 599, 601, 602, 614, 618, 625, 626, 900, 911, 938, 940, 950, 963, 967, 972, 975, 980, 995, 1010, 1029, 1034, 1041, 1047, 1075, 1077, 1080, 1087, 1094, 1106, 1135, 1137], "highest_polar_longitudinal_frequency_cm-1": 1158}, "structure": {"cell": {"a": 11.69, "b": 9.978, "c": 9.029, "beta": 97.47}, "sites": [["Sr", "4e", 0.153, 0.1495, 0.6662], ["Sr", "4e", 0.189, 0.727, 0.3382], ["Sr", "4e", 0.494, 0.6155, 0.6957], ["Ni", "2a", 0, 0, 0], ["Ni", "4e", 0.3244, 0.1094, 0.3739], ["P", "4e", 0.043, 0.0678, 0.2889], ["P", "4e", 0.2873, 0.0739, 0.9911], ["P", "4e", 0.374, 0.6011, 0.0625], ["O", "4e", 0.0215, 0.1558, 0.1428], ["O", "4e", 0.0562, 0.5767, 0.7298], ["O", "4e", 0.0633, 0.5824, 0.1308], ["O", "4e", 0.1515, 0.1172, 0.3873], ["O", "4e", 0.1651, 0.0203, 0.9343], ["O", "4e", 0.2948, 0.7073, 0.1155], ["O", "4e", 0.296, 0.1296, 0.1494], ["O", "4e", 0.3152, 0.1882, 0.8846], ["O", "4e", 0.3441, 0.045, 0.6025], ["O", "4e", 0.3572, 0.6019, 0.8883], ["O", "4e", 0.3737, 0.5384, 0.4701], ["O", "4e", 0.4985, 0.6321, 0.1322]], "relaxed_in": "r²SCAN+U (U = 2.4 eV on Ni)", "starting_structure": "a measured one from the Crystallography Open Database"}, "ground_state": {"method": "r²SCAN+U", "program": "dft", "energy_above_hull_meV_per_atom": 0, "magnetic_order": "ferrimagnetic", "kind_of_order_is_decided_in_this_method": false}, "notes_on_the_results": {"notes": ["Of the 5.62 that the ions add to the mean permittivity, 0.56 comes from the vibration at 53 cm⁻¹ (kinetic energy 47% Sr and 36% O). The polar vibrations' mean frequency, weighted by what each adds and taken over inverse squares, is 112 cm⁻¹.", "The lowest optical vibration's kinetic energy is 47% Sr and 36% O, and the highest one's 58% O and 42% P.", "The structure's symmetry forbids piezoelectricity.", "For comparison, the crystal was relaxed again and calculated wholly in PBEsol, with a U of 6.2 eV on Ni. Its volume there is 0.7% smaller. Its gap on the k-mesh is then 3.83 eV. That gives a mean electronic permittivity of 2.98 and a static one of 8.98, with the lowest vibration at 51 cm⁻¹. That relaxation, and any run in PBEsol with phonons or Berry phases, count in this record's times, but not in its values.", "The remaining notes are on the crystal's structure and ground state.", "The magnetic order is undecided, since the lowest states are too close to rank with confidence.", "The gap depends on the order: in r²SCAN+U and on the same k-points, another state, with opposed spins and no net moment, has a gap that is 0.06 eV wider."]}, "run_times": {"this_property": ["r²SCAN+U finite-difference Γ-point phonons with their ground state (78 atoms, 12 k-points, spin-polarised): 2.1 h on 16 vCPUs (Intel Xeon).", "r²SCAN+U single point with Berry-phase polarisation, 118 runs (78 atoms, 18 k-points, spin-polarised): 46 s to 4.5 min each on 16 vCPUs, summing to 3.6 h.", "HSE06 single point (78 atoms, 4 k-points, spin-polarised): 1.7 min on 16 vCPUs (AMD EPYC).", "HSE06 DFPT permittivity and Born charges with their ground state (78 atoms, 4 k-points, further k-points of its own for the field's response, spin-polarised): 61 min on 32 vCPUs (Intel Xeon).", "PBEsol+U single point (78 atoms, 12 k-points, spin-polarised): 52 s on 4 vCPUs (Intel Xeon 6975P-C).", "PBEsol+U single point (78 atoms, 40 k-points, spin-polarised): 5 s on one H100 GPU.", "PBEsol+U relaxation (78 atoms, 12 k-points, spin-polarised, 6 steps): 2.6 min on 4 vCPUs (Intel Xeon Platinum 8488C).", "PBEsol+U single point with band energies (78 atoms, 40 k-points, bands at 57 k-points, spin-polarised): 2.6 min on 16 vCPUs (Intel Xeon).", "PBEsol+U single point with band energies (78 atoms, 40 k-points, bands at 7 k-points, spin-polarised): 6.6 min on 4 vCPUs (Intel Xeon Platinum 8259CL).", "PBEsol+U DFPT Γ-point phonons, permittivity and Born charges with their ground state (78 atoms, 12 k-points, further k-points of its own for the field's response, spin-polarised): 82 min on 16 vCPUs (Intel Xeon).", "Together these used 148 vCPU-hours and 5 s of an H100."]}}